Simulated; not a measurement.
{"property": "core-level binding energies and their shifts (XPS)", "surface": "β-Si₃N₄(0001) with 6.0 F and 6.0 NH per nm²", "species": "AlMe2Cl (chlorodimethylaluminium), adsorbed whole. Its Al is bonded to 1 F of the surface. It accepts 1 hydrogen bond.", "structure_from": "r²SCAN+rVV10 in our DFT code relaxed it, after a search with a learned potential. It's the lowest structure found in which the adsorbate stays whole, and its reactions, which may lead lower, weren't searched for. In that functional it lies at -0.90 eV from the clean slab and the free adsorbate.", "series": ["Core levels after adsorption of the methylaluminium chlorides on β-Si₃N₄(0001) with 6.0 F and 6.0 NH per nm², changing the number of Cl", "Core levels after adsorption of compounds of Al on β-Si₃N₄(0001) with 6.0 F and 6.0 NH per nm², changing the ligands", "Core levels after adsorption of AlMe2Cl on β-Si₃N₄(0001), changing how the surface is ended"], "slab": "The slab was cut from the bulk crystal, with five atomic planes. Its lowest layers are held at the bulk's places, and their cut bonds are capped with H. Its top was annealed with the learned potential PET-MAD-S 1.6, and r²SCAN+rVV10 then chose among several forms. Here its cell has 45 Si, 60 N, 33 H, 9 F, Al, 2 C and Cl in all, on 1.50 nm², which makes 0.67 of the added species per nm². The crystal's own narrow channels run straight through the slab, to its held back. Its lowest empty level lies at its back.", "definition": "A binding energy is the energy that takes one electron out of that atom's core shell, with the other electrons relaxed and the nuclei held, as in the main line of an X-ray photoelectron spectrum (XPS). It counts from the clean face's vacuum level, with the substrate's own lines held where they are on the clean face, as spectra are aligned in practice. A measured spectrum counts from the sample's Fermi level, and so lies several eV lower, so it's the distances between the lines here, the substrate's included, that compare with one. A shift is this line less the other, so that a positive one is a higher binding energy. Its initial-state part is the change in the depth of the shell's Kohn–Sham level without a hole, and its final-state part is the rest, which is negative where the hole is better screened. Satellites, multiplets and vibrations are left out.", "method": "Plane-wave PAW DFT in VASP 6.6.1, in r²SCAN, HSE06 and PBEsol, all on that one structure, with a cutoff of 450 eV, real-space projectors, Gaussian smearing of 0.05 eV, the Γ point, and the Coulomb kernel cut off across the vacuum. The PAW files are Si_GW, N_GW, H, F, Al_GW, C and Cl_GW. Each energy is the difference of two self-consistent total energies, with and without the hole (ΔSCF). The hole is spherical and has no spin, and the rest of the core is frozen. The runs have no spin. The electron leaves the slab. Our own classical correction turns the thin slab, with a hole in every cell, into a thick solid with one hole. It treats the hole as a charge in a layered dielectric (after Komsa and Pasquarello, Phys. Rev. Lett. 110, 095505, 2013), whose permittivity is the slab's own answer to a field in r²SCAN. With a hole the bands' fillings are held, with few or no empty bands, so VASP's warnings of too few bands and of their order are expected. The energy is minimised until a step gains under 3 meV, or for at most 16 steps (twice, if those still gain over 30), in PBEsol from the ground state's orbitals, and then in each other functional from the last one's. That aims at the state which grows out of the ground state, though where the hole pulls an empty level down, electrons can drift into it. Charges are Bader's, from critic2, and count the hole's own. They're only a rough guide to a shift, since a hole makes its atom's basin swell, and the border between two atoms of one element moves easily. So a species' gain of Bader electrons overstates what the hole draws from the slab, most of all where its atom is bonded to the surface. A bond here is a distance within about 0.4 Å of the sum of two covalent radii.", "scale": "The calculation gives only differences, so each functional is made to match one measured line of each element, which no shift depends on: Al 2p3/2 at 72.7 eV from the Fermi level in aluminium (as given by Preobrajenski et al., 2021), with HSE06 made to match r²SCAN on AlCl3 gas instead; Cl 2p3/2 at 207.39 eV in HCl gas (as given by Beach, 1985); C 1s at 290.84 eV in CH4 gas (as given by Wang and Chong, 2025); F 1s at 694.31 eV in HF gas (as given by Beach, 1985); N 1s at 405.52 eV in NH3 gas (as given by Jana and Herbert, 2023); Si 2p3/2 at 107.1 eV in SiH4 gas (our estimate from the 107.3 eV that Ozaki et al., 2016 give for Si 2p, which we take for the doublet's centre). ", "known_errors": "Our lab check was on OH, water and small molecules on oxides, half of them on TiO₂. r²SCAN missed 14 measured shifts between two lines of one element in one sample by 0.30 eV on average, or 11% of their mean size (HSE06 by 0.31 eV and PBEsol by 0.29 eV), and by 1.1 at most, and had the right sign in 14 of the 14 of 0.2 eV or more. It missed 4 distances between lines of unlike elements by 0.34 eV on average, or 0.16% (HSE06 by 0.26 eV and PBEsol by 0.53 eV), and by 0.5 at most. That met our own marks. It had no case like this one, with such a species on this sort of substrate, so these values' errors may be larger. The scale of Al is set in a metallic crystal, and carries over to other materials less well. On such scales r²SCAN's binding energies of gases were off from measurements by -0.1 to +0.1 eV for Sn, -1.2 to -0.3 eV for Ti, -1.1 to -0.3 eV for Cr, +0.3 to +0.4 eV for Fe and +0.2 to +0.9 eV for Co (at most 0.3%), and no other element was tested. A distance between such a line and another element's has that error too, and shifts between like compounds should be surer. On the molecules by which we chose the PAW files, r²SCAN's shifts differed on average from those of all-electron PySCF, whose whole core relaxes, by 0.15 eV for Al (6%; 6 molecules; 0.09 eV in the final-state part alone), 0.09 eV for Cl (3%; 7 molecules; 0.03 eV in the final-state part alone), 0.05 eV for C (1%; 10 molecules; 0.03 eV in the final-state part alone), 0.03 eV for F (3%; 8 molecules; 0.01 eV in the final-state part alone), 0.04 eV for N (1%; 8 molecules; 0.02 eV in the final-state part alone) and 0.18 eV for Si (7%; 6 molecules; 0.11 eV in the final-state part alone). In tests on a few insulators and semiconductors, a line moved by 0.03 eV on average and 0.16 at most with the holes twice as far apart, at the same coverage (21 holes, in PBEsol); by 0.03 eV on average and 0.10 at most with a thicker slab (9 holes, in PBEsol); by 0.01 eV on average and 0.08 at most with a finer k-mesh (15 holes, in PBEsol); by 0.03 eV on average and 0.13 at most with a cutoff of 600 eV and exact projectors (9 holes, in r²SCAN). Between our thin slabs of one compound, the distance of the substrate's own lines from each other varies by up to about 0.4 eV (0.7 in SrTiO₃). No shift of a surface species from a free molecule was checked against measurements, and such a one also has the error of the face's vacuum level. The lines are for this coverage, and include the field of the species in the other cells. In three PBEsol tests outside metals, a quarter of the coverage moved a line by 0.14 to 0.37 eV, or 14 to 27% of the species' change to the vacuum level. A line also depends on its structure: bonds 0.02 Å shorter moved one molecule's Hf 4f by 0.22 eV.", "substrate": {"about": "Its own lines are of a hole on one atom near the clean slab's middle, which is only 4 Å under its outermost atoms, moved by their initial-state shifts to the mean of that element's atoms there.", "binding_energy_eV": {"Si 2p3/2": {"r²SCAN": 106.79, "HSE06": 106.86, "PBEsol": 106.63}, "N 1s": {"r²SCAN": 402.71, "HSE06": 402.8, "PBEsol": 402.81}}, "standard_deviation_of_those_atoms'_levels_in_r²SCAN_eV": {"Si": 0.01, "N": 0.11}, "electronic_permittivity_in_the_slab's_middle_in_r²SCAN": 4.0, "change_of_the_vacuum_level_from_the_clean_face's_in_r²SCAN_eV": 0.29}, "lines": [{"line": "Al 2p3/2", "atom": "Al1", "which_is": "Al in AlMe2Cl, bonded to 2 C and Cl, and to F of the surface", "atoms_like_it_with_itself": 1, "bond_lengths_ang": {"C": [1.94, 1.94], "Cl": [2.17], "surface F": [1.97]}, "height_over_the_clean_face's_outermost_heavy_atom_ang": 1.9, "binding_energy_eV": {"r²SCAN": 79.08, "HSE06": 79.04, "PBEsol": 78.94}, "shifts": [{"from": "free AlMe2Cl's Al bonded to 2 C and Cl", "eV": {"r²SCAN": -1.38, "HSE06": -1.4, "PBEsol": -1.43}, "initial-state_part_in_r²SCAN_eV": -0.44, "final-state_part_in_r²SCAN_eV": -0.94}], "in_r²SCAN": {"bader_charge_without_and_with_the_hole_e": [2.32, 2.44], "species'_gain_of_bader_electrons_with_the_hole": 0.09, "correction_for_the_hole's_images_already_included_eV": 2.41}}, {"line": "Cl 2p3/2", "atom": "Cl2", "which_is": "Cl in AlMe2Cl, bonded to Al", "atoms_like_it_with_itself": 1, "bond_lengths_ang": {"Al": [2.17]}, "hydrogen_bonds": ["accepted from N, 2.59 Å from the H"], "height_over_the_clean_face's_outermost_heavy_atom_ang": 1.4, "binding_energy_eV": {"r²SCAN": 204.03, "HSE06": 204.0, "PBEsol": 204.05}, "shifts": [{"from": "free AlMe2Cl's Cl bonded to Al", "eV": {"r²SCAN": -1.32, "HSE06": -1.33, "PBEsol": -1.32}, "initial-state_part_in_r²SCAN_eV": -0.22, "final-state_part_in_r²SCAN_eV": -1.1}], "in_r²SCAN": {"bader_charge_without_and_with_the_hole_e": [-0.81, 0.0], "species'_gain_of_bader_electrons_with_the_hole": 0.08, "correction_for_the_hole's_images_already_included_eV": 2.33}}, {"line": "C 1s", "atom": "C3", "which_is": "C in AlMe2Cl, bonded to 3 H and Al", "atoms_like_it_with_itself": 2, "bond_lengths_ang": {"H": [1.09, 1.09, 1.09], "Al": [1.94]}, "height_over_the_clean_face's_outermost_heavy_atom_ang": 2.5, "binding_energy_eV": {"r²SCAN": 288.48, "HSE06": 288.52, "PBEsol": 288.56}, "shifts": [{"from": "free AlMe2Cl's C bonded to 3 H and Al", "eV": {"r²SCAN": -1.42, "HSE06": -1.42, "PBEsol": -1.43}, "initial-state_part_in_r²SCAN_eV": -0.62, "final-state_part_in_r²SCAN_eV": -0.8}], "in_r²SCAN": {"bader_charge_without_and_with_the_hole_e": [-0.76, -1.37], "species'_gain_of_bader_electrons_with_the_hole": 0.05, "range_of_the_like_atoms'_initial-state_shifts_from_this_one_eV": [0.0, 0.06], "correction_for_the_hole's_images_already_included_eV": 2.48}}, {"line": "F 1s", "atom": "F4", "which_is": "surface F bonded to Si, and to Al of the species", "atoms_like_it_with_itself": 1, "bond_lengths_ang": {"Si": [1.64], "species Al": [1.97]}, "height_over_the_clean_face's_outermost_heavy_atom_ang": 0.0, "binding_energy_eV": {"r²SCAN": 693.0, "HSE06": 692.9, "PBEsol": 692.82}, "in_r²SCAN": {"bader_charge_without_and_with_the_hole_e": [-0.91, -0.11], "correction_for_the_hole's_images_already_included_eV": 2.15}}], "agreement_of_the_functionals": {"shifts_whose_sign_they_agree_on": 3, "shifts_whose_sign_they_disagree_on": 0, "their_mean_span": "0.02 eV, or 2% of the shifts' mean size"}, "clean_face's_top_atoms'_binding_energies_in_r²SCAN_eV": ["F bonded to Si, 0.0 Å deep: 691.83"], "structure": {"about": "In Å, with z along the outward normal. The atoms with lines are numbered, and the rest of the species and the slab's nearest atoms follow.", "cell_ang": [[13.158, 0.0, 0.0], [-6.579, 11.395, 0.0], [0.0, 0.0, 22.0]], "atoms": ["Al1 0.00 0.00 0.00", "Cl2 -1.84 -1.03 -0.52", "C3 -0.23 1.84 0.57", "F4 0.45 0.29 -1.90", "H -0.99 2.37 -0.01", "H 0.70 2.41 0.48", "H -0.53 1.90 1.62", "C 1.45 -1.17 0.56", "H 2.43 -0.74 0.33", "H 1.41 -2.16 0.10", "H 1.43 -1.32 1.64", "Si 1.39 0.22 -3.24", "H -1.95 0.75 -2.40", "F 2.24 -3.54 -1.92", "F -2.04 3.74 -1.93", "H -0.44 -2.35 -2.35", "N 2.39 -1.14 -3.04", "N 2.33 1.62 -3.24", "N 0.41 0.25 -4.64", "N -1.79 1.34 -3.21", "H -3.78 -1.93 -2.37", "H 2.79 1.89 -2.38", "F 4.54 -0.06 -1.92", "N 0.05 -2.56 -3.22", "F -4.38 0.27 -1.92", "F -2.02 -3.90 -1.91", "Si -1.32 0.45 -4.60", "F 2.24 4.05 -1.93", "Si 1.73 -2.72 -3.19", "Si -2.50 2.88 -3.19"]}, "run_times": ["the ground state of a slab in VASP, in PBEsol and then r²SCAN and then HSE06, with its answer to a field (151 atoms): 1,438 s on 16 vCPUs (AMD EPYC).", "a core hole of a slab in VASP, in PBEsol and then r²SCAN and then HSE06, 4 runs (151 atoms): 817 to 1,080 s each on 16 vCPUs (AMD EPYC, Intel Xeon)."]}